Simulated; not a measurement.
{"formula": "NaScSi2O6", "space_group": "C2/c", "property": "Bader charges", "method": {"name": "r²SCAN, with Bader's analysis of the density", "program": "our DFT code", "known_error": "In our tests on over 100 crystals, our DFT code's and VASP's mean charges of an element differed by 0.01 e in the median, and by about 0.3 e at most, in perchlorates, where our DFT code's match a calculation with all the electrons."}, "notes": ["Sites are numbered by element in the order of the structure's list, and are given only where an element's atoms differ by 0.05 e or more.", "A Bader charge is not an oxidation state: in a salt it's usually smaller, and in an alloy it also counts how the atoms share the space.", "Our own script averages the atoms' charges, and gives any maximum of the density on a bond between two like atoms of a non-metal or metalloid to those atoms.", "The remaining notes are on the crystal's structure and ground state.", "The gap in r²SCAN is typically 20 to 30% too narrow, by our tests."], "values": {"mean_charges_e": {"Na": 0.89, "Sc": 2.16, "Si": 3.33, "O": -1.62}, "charges_of_unlike_sites_e": {"O1": -1.58, "O2": -1.57, "O3": -1.7}, "mean_basin_volumes_Å3": {"Na": 8.2, "Sc": 8.3, "Si": 2.8, "O": 15.3}}, "structure": {"cell": {"a": 9.862, "b": 9.043, "c": 5.357, "beta": 107.41}, "sites": [["Na", "4e", 0, 0.1985, 0.25], ["Sc", "4e", 0, 0.6041, 0.25], ["Si", "8f", 0.2088, 0.0872, 0.7541], ["O", "8f", 0.1186, 0.4206, 0.1467], ["O", "8f", 0.1403, 0.2482, 0.6918], ["O", "8f", 0.1496, 0.0068, 0.9777]], "relaxed_in": "r²SCAN", "starting_structure": "a measured one from the Crystallography Open Database"}, "ground_state": {"method": "r²SCAN", "program": "our DFT code", "energy_above_hull_meV_per_atom": 0, "magnetic_order": "none"}, "run_times": {"this_property": ["Our DFT code, r²SCAN single point with Bader charges (20 atoms, 168 k-points): 9 s on 16 vCPUs (AMD EPYC)."]}}